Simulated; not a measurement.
{"formula": "TaNb2Fe", "space_group": "I4/mmm", "property": "altermagnetism and spin splitting", "method": {"name": "r²SCAN", "program": "dft", "known_error": "Its classing of a given order agreed with a second analysis for all 137 antiferromagnets in our tests, so it is as sure as the calculated order and structure."}, "notes": ["The values leave out spin–orbit coupling.", "The remaining notes are on the crystal's structure and ground state.", "r²SCAN puts the magnetic metals Cr, Fe and Co too low in energy beside many of their compounds, so one that has been made can seem unstable, most of all where that element is among its competing phases.", "r²SCAN can give a metal moments that are too large, or that the real one lacks, and can choose the wrong order."], "values": {"is_altermagnet": false, "largest_spin_moment_within_a_sphere_μB": 1.97}, "structure": {"cell": {"a": 4.529, "c": 12.754}, "sites": [["Ta", "4e", 0, 0, 0.1319], ["Nb", "4c", 0, 0.5, 0], ["Nb", "4e", 0, 0, 0.3683], ["Fe", "4d", 0, 0.5, 0.25]], "relaxed_in": "r²SCAN", "starting_structure": "a calculated one from the Alexandria database"}, "ground_state": {"method": "r²SCAN", "program": "dft", "energy_above_hull_meV_per_atom": 77, "magnetic_order": "antiferromagnetic"}, "notes_on_the_results": {"notes": ["In the calculated order, spins are parallel out to 4.53 Å, and opposed in all of the Fe–Fe pairs at 6.38 Å and in none at 6.41 Å. The real crystal's pattern can be another.", "It isn't an altermagnet, since a translation takes one spin's atoms to the other's, which makes the two spins' bands the same at every k-point. None of the orders that were searched is one."]}}